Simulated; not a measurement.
{"formula": "Ba3MgNb2O9", "space_group": "P-3m1", "property": "point defect", "of": {"defect": "Ti on Nb's site"}, "method": {"name": "HSE06 supercell at one k-point, with the atoms held where r²SCAN left them after a search in PBEsol, and corrected for its size", "program": "VASP 6.6.1, with our DFT code for the band gap and the permittivities, and pydefect 0.10.1 for the correction", "known_error": "Only two deep acceptors' levels were checked, which were 0.06 and 0.13 eV deeper than measured; it binds localised holes less deeply than our study in r²SCAN, by up to 2 eV in the widest gaps."}, "notes": ["Charges from +1 to −1 were calculated, in a supercell of 90 atoms whose images lie 10.0 Å apart. There, at one mean-value k-point, away from Γ, VASP relaxed seven defect structures with PBEsol, and then, with r²SCAN, the best at each charge that the defect held. A relaxation stops, often at its first step in the second functional, once it is predicted to gain under 4 meV more in the first or 8 meV in the second, and that gain is counted. One that runs out of steps may have up to 50 meV left. The size correction (after Kumagai and Oba) uses a static permittivity of 27 to 45 by axis.", "Where Ti has a partly filled d or f shell, its levels are less sure, since its structures and spins are r²SCAN's, and a hybrid too can misplace such a shell.", "This Ti has no valence electron left to give once the defect's charge is −1, so at +1 the further holes are on the host's atoms, some of which may have formed a new bond. Only the nearest neighbours are listed, so longer bonds may be left out.", "In such a compound of Nb, HSE06's gap may be too wide as well as too narrow, and the levels' depths err with it.", "The remaining notes are on the crystal's structure and ground state.", "In a wide-gap oxide of Ti, V, Nb, Ta, Mo or W, the gap in r²SCAN is typically 0 to 15% below the measured edge of absorption, by our tests."], "caution": "Some of these results are doubtful; see the notes after them.", "structure": {"cell": {"a": 5.785, "c": 7.1}, "sites": [["Ba", "1a", 0, 0, 0], ["Ba", "2d", "1/3", "2/3", 0.3331], ["Mg", "1b", 0, 0, 0.5], ["Nb", "2d", "1/3", "2/3", 0.8212], ["O", "3e", 0.5, 0, 0], ["O", "6i", 0.1718, 0.8282, 0.6745]], "relaxed_in": "r²SCAN", "starting_structure": "a measured one from the Crystallography Open Database"}, "values": {"host_band_gap_eV": 4.27, "stable_charges": [1, -1], "transition_levels": [{"charges": "+1/-1", "above_valence_band_eV": 0.97, "below_conduction_band_eV": 3.31}]}, "ground_state": {"method": "r²SCAN", "program": "our DFT code", "energy_above_hull_meV_per_atom": 0, "magnetic_order": "none"}, "notes_on_the_results": {"notes": ["VASP then ran HSE06 on three of the defect's structures and on the perfect cell, with the atoms held. Those are the states that were stable in r²SCAN or might become so, and the hybrid hasn't tested any other charge. The valence-band top is the perfect cell's highest level, moved by r²SCAN's step from its k-point to the true top, and the gap of 4.3 eV is HSE06's by our DFT code.", "As the Fermi level rises through the gap, the defect's charge goes from +1 to −1. (+1/−1) lies 0.97 eV above the valence-band top and 3.31 eV below the conduction-band bottom. It takes more than one electron at once (negative U), and there the charge 0 lies 0.24 eV higher.", "Counting from the valence-band top, the study from r²SCAN's energies, in the same gap, has (+1/0) unsettled at 0.72 eV; (0/−1) at 0.98 eV. That study's energy at a charge of 0 isn't plain r²SCAN's, whose self-interaction tends to spread a carrier. The trapped hole's energy is taken from its orbital, as calculated in the same structure without that carrier.", "At a charge of −1, it has 6 O at 1.88 to 2.15 Å, where Nb had 6 O at 1.92 to 2.10 Å. At a charge of +1, it has 6 O at 1.83 to 2.22 Å, where Nb had 6 O at 1.92 to 2.10 Å, and lies 0.4 Å off the site.", "With self-interaction taken out, the study in r²SCAN traps a hole 0.98 eV from the valence-band top, at a charge of 0. Methods can differ by half an eV or more on such a carrier, even on one structure."]}, "run_times": {"this_property": ["Our DFT code, r²SCAN single point (15 atoms, 4×4×4 k-mesh): 8 s on 4 vCPUs (AMD EPYC).", "Our DFT code, HSE06 single point with band energies (15 atoms, 36 k-points, bands at 2 k-points): 39 s on 16 vCPUs (AMD EPYC).", "Our DFT code, r²SCAN single point with band energies (15 atoms, 100 k-points, bands at 4 k-points): 9 s on 4 vCPUs (AMD EPYC).", "Our DFT code, r²SCAN DFPT Γ-point phonons, permittivity and Born charges with their ground state (15 atoms, 4×4×4 k-mesh, further k-points of its own for the field's response): 44 s on 16 vCPUs (Intel Xeon).", "pydefect, finite-size charge corrections, 16 runs: 2 to 4 s each on 4 vCPUs, summing to 41 s.", "Its runs, timed or not, include those on the perfect crystal, and the semilocal search for the defect's structures."]}}